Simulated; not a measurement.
{"formula": "CuGa5S8", "space_group": "P-42m", "property": "infrared spectrum", "method": {"name": "r²SCAN, from the harmonic vibrations at Γ and the Born charges", "program": "dft", "known_error": "In our tests of r²SCAN on 200 measured infrared and Raman lines of 41 crystals, half of the frequencies were within 1.6% and nine in ten within 7%, soft ones worst, but no intensity was compared with a measurement."}, "notes": ["By symmetry, the optical modes are 5A1 + 3B1, seen in Raman spectra alone; 6B2 + 11E, seen in both Raman and infrared spectra; and 3A2, seen in neither.", "Only a few kinds of bond are examined in naming a mode's motion, so it may also stretch others.", "The lines are at their harmonic, transverse frequencies. Stability away from Γ wasn't calculated. Intensities are areas, averaged over directions and for a mole of the formula as it's written. A relative one has the largest as 100, and is null where symmetry forbids the line. Brackets give the direction of the field that is absorbed. Only the main shares of the kinetic energy are given.", "The remaining notes are on the crystal's structure and ground state.", "r²SCAN puts Cu's and Ag's filled d levels too high, so such a compound's gap is typically 0.6 to 1.1 eV too narrow, and can close."], "caution": "The crystal's structure or ground state is in some doubt; see the notes after the results.", "structure": {"cell": {"a": 5.2, "c": 10.667}, "sites": [["Cu", "1a", 0, 0, 0], ["Ga", "1b", 0.5, 0.5, 0.5], ["Ga", "4m", 0, 0.5, 0.2459], ["S", "4n", 0.24, 0.24, 0.3822], ["S", "4n", 0.2547, 0.2547, 0.876]], "relaxed_in": "r²SCAN", "starting_structure": "a calculated one, made by putting other elements into a structure from the Materials Project or the Crystallography Open Database and relaxing it with the learned potential PET-OMat"}, "values": {"infrared_active_lines": 17, "strongest_line_cm-1": 297, "its_intensity_km_per_mol": 899, "total_intensity_km_per_mol": 4175, "highest_polar_longitudinal_frequency_cm-1": 398, "lines": [{"frequency_cm-1": 73, "symmetry": "E (⊥ c)", "relative_intensity": 0, "raman_active": true, "kinetic_energy": "Ga 67%, S 26%"}, {"frequency_cm-1": 81, "symmetry": "E (⊥ c)", "relative_intensity": 4, "raman_active": true, "kinetic_energy": "Cu 54%, Ga 24%, S 21%"}, {"frequency_cm-1": 102, "symmetry": "A2", "relative_intensity": null, "raman_active": false, "kinetic_energy": "Ga 80%, S 20%"}, {"frequency_cm-1": 103, "symmetry": "B2 (∥ c)", "relative_intensity": 0, "raman_active": true, "kinetic_energy": "Cu 71%, S 21%"}, {"frequency_cm-1": 109, "symmetry": "E (⊥ c)", "relative_intensity": 5, "raman_active": true, "kinetic_energy": "Ga 74%, S 25%"}, {"frequency_cm-1": 112, "symmetry": "A1", "relative_intensity": null, "raman_active": true, "kinetic_energy": "Ga 57%, S 43%"}, {"frequency_cm-1": 114, "symmetry": "B1", "relative_intensity": null, "raman_active": true, "kinetic_energy": "Ga 85%"}, {"frequency_cm-1": 144, "symmetry": "E (⊥ c)", "relative_intensity": 6, "raman_active": true, "kinetic_energy": "Ga 60%, S 39%"}, {"frequency_cm-1": 148, "symmetry": "E (⊥ c)", "relative_intensity": 0, "raman_active": true, "kinetic_energy": "S 50%, Ga 46%"}, {"frequency_cm-1": 165, "symmetry": "B2 (∥ c)", "relative_intensity": 9, "raman_active": true, "kinetic_energy": "Ga 65%, S 32%"}, {"frequency_cm-1": 216, "symmetry": "E (⊥ c)", "relative_intensity": 32, "raman_active": true, "kinetic_energy": "S 52%, Cu 24%, Ga 24%", "motion": "stretches Cu–S"}, {"frequency_cm-1": 227, "symmetry": "A1", "relative_intensity": null, "raman_active": true, "kinetic_energy": "S 99%"}, {"frequency_cm-1": 230, "symmetry": "B2 (∥ c)", "relative_intensity": 0, "raman_active": true, "kinetic_energy": "S 87%"}, {"frequency_cm-1": 274, "symmetry": "E (⊥ c)", "relative_intensity": 15, "raman_active": true, "kinetic_energy": "S 64%, Ga 36%", "motion": "stretches Ga–S"}, {"frequency_cm-1": 279, "symmetry": "B2 (∥ c)", "relative_intensity": 13, "raman_active": true, "kinetic_energy": "S 78%, Ga 15%"}, {"frequency_cm-1": 285, "symmetry": "A1", "relative_intensity": null, "raman_active": true, "kinetic_energy": "S 92%"}, {"frequency_cm-1": 297, "symmetry": "E (⊥ c)", "relative_intensity": 100, "raman_active": true, "kinetic_energy": "S 71%, Ga 29%", "motion": "stretches Ga–S"}, {"frequency_cm-1": 303, "symmetry": "A2", "relative_intensity": null, "raman_active": false, "kinetic_energy": "S 92%", "motion": "stretches Ga–S"}, {"frequency_cm-1": 334, "symmetry": "B1", "relative_intensity": null, "raman_active": true, "kinetic_energy": "S 96%", "motion": "stretches Ga–S"}, {"frequency_cm-1": 341, "symmetry": "E (⊥ c)", "relative_intensity": 31, "raman_active": true, "kinetic_energy": "S 65%, Ga 34%", "motion": "stretches Ga–S"}, {"frequency_cm-1": 342, "symmetry": "E (⊥ c)", "relative_intensity": 72, "raman_active": true, "kinetic_energy": "S 73%, Ga 27%", "motion": "stretches Ga–S"}, {"frequency_cm-1": 347, "symmetry": "A1", "relative_intensity": null, "raman_active": true, "kinetic_energy": "S 99%", "motion": "stretches Ga–S"}, {"frequency_cm-1": 351, "symmetry": "B2 (∥ c)", "relative_intensity": 62, "raman_active": true, "kinetic_energy": "S 62%, Ga 38%", "motion": "stretches Ga–S"}, {"frequency_cm-1": 357, "symmetry": "B2 (∥ c)", "relative_intensity": 46, "raman_active": true, "kinetic_energy": "S 81%, Ga 19%", "motion": "stretches Ga–S"}, {"frequency_cm-1": 370, "symmetry": "E (⊥ c)", "relative_intensity": 68, "raman_active": true, "kinetic_energy": "S 74%, Ga 26%", "motion": "stretches Ga–S"}, {"frequency_cm-1": 372, "symmetry": "A2", "relative_intensity": null, "raman_active": false, "kinetic_energy": "S 88%", "motion": "stretches Ga–S"}, {"frequency_cm-1": 387, "symmetry": "B1", "relative_intensity": null, "raman_active": true, "kinetic_energy": "S 89%", "motion": "stretches Ga–S"}, {"frequency_cm-1": 392, "symmetry": "A1", "relative_intensity": null, "raman_active": true, "kinetic_energy": "S 67%, Ga 33%", "motion": "stretches Ga–S"}]}, "ground_state": {"method": "r²SCAN", "program": "dft", "energy_above_hull_meV_per_atom": 6, "magnetic_order": "none"}, "notes_on_the_results": {"notes": ["The Born charges, as means over directions and each element's atoms, are 0.59 for Cu, 2.69 for Ga and −1.75 for S. A line's dipole needn't follow from the mean Born charges, since their principal values run from 2.24 to 3.35 for Ga and from −2.47 to −0.87 for S.", "The remaining notes are on the crystal's structure and ground state.", "The crystal lies 6 meV per atom above another structure of this formula, one built by analogy with a form of CuIn₅Te₈, in space group C2."]}, "run_times": {"this_property": ["r²SCAN DFPT Γ-point phonons, permittivity and Born charges with their ground state (14 atoms, 75 k-points, further k-points of its own for the field's response): 90 s on 16 vCPUs (Intel Xeon)."]}}